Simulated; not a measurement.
{"formula": "Ag2ZnAlF7", "space_group": "Imma", "property": "Raman spectrum", "method": {"name": "harmonic modes at Γ, from force constants, Born charges and Raman tensors by perturbation theory in r²SCAN, with Placzek's formula for a powder's areas at 532 nm and 300 K, off resonance", "program": "The DFT code, with our own scripts for the modes, their symmetries and their areas", "known_error": "In our tests on 40 insulators, half of 110 measured Raman lines were met within 1.4%, and nine in ten within 7%; the line of largest area was the one that is measured strongest in 8 of 10 crystals (whose spectra we took from memory), and no efficiency was set against a measured one."}, "notes": ["Strongest means of largest area. Widths aren't calculated, and a narrow line may stand taller.", "A mode whose frequency is imaginary or zero has no Raman strength.", "Only a few kinds of bond are examined in naming a mode's motion, so it may also stretch others.", "A negative frequency is an imaginary one.", "Wavevectors q are in the reciprocal axes of the conventional cell.", "The remaining notes are on the crystal's structure and ground state.", "r²SCAN puts Cu's and Ag's filled d levels too high, so such a compound's gap is typically 1 to 2 eV too narrow, and can close."], "caution": "Some of these results are doubtful; see the notes after them.", "values": {"lines_allowed_by_symmetry": 21, "strongest_line_cm-1": 215, "strongest_line_percent_of_area": 32, "strongest_line_efficiency_1e-9_per_cm_per_sr": 4.0, "total_efficiency_1e-9_per_cm_per_sr": 13, "lines": [{"frequency_cm-1": -16, "symmetry": "B1g", "area_percent_of_strongest": null, "kinetic_energy_and_motion": "F 100%"}, {"frequency_cm-1": 84, "symmetry": "B3g", "area_percent_of_strongest": 14, "kinetic_energy_and_motion": "F 100%"}, {"frequency_cm-1": 133, "symmetry": "B2g", "area_percent_of_strongest": 2, "kinetic_energy_and_motion": "F 100%"}, {"frequency_cm-1": 133, "symmetry": "Ag", "area_percent_of_strongest": 29, "kinetic_energy_and_motion": "F 100%"}, {"frequency_cm-1": 136, "symmetry": "B1g", "area_percent_of_strongest": 20, "kinetic_energy_and_motion": "F 100%"}, {"frequency_cm-1": 150, "symmetry": "B3g", "area_percent_of_strongest": 37, "kinetic_energy_and_motion": "F 100%"}, {"frequency_cm-1": 167, "symmetry": "B2g", "area_percent_of_strongest": 34, "kinetic_energy_and_motion": "F 100%"}, {"frequency_cm-1": 215, "symmetry": "Ag", "area_percent_of_strongest": 100, "kinetic_energy_and_motion": "F 100%"}, {"frequency_cm-1": 280, "symmetry": "B3g", "area_percent_of_strongest": 7, "kinetic_energy_and_motion": "F 100%"}, {"frequency_cm-1": 280, "symmetry": "B1g", "area_percent_of_strongest": 2, "kinetic_energy_and_motion": "F 100%"}, {"frequency_cm-1": 325, "symmetry": "Ag", "area_percent_of_strongest": 9, "kinetic_energy_and_motion": "F 100%"}, {"frequency_cm-1": 328, "symmetry": "B2g", "area_percent_of_strongest": 2, "kinetic_energy_and_motion": "F 100%"}, {"frequency_cm-1": 336, "symmetry": "Ag", "area_percent_of_strongest": 4, "kinetic_energy_and_motion": "F 100%"}, {"frequency_cm-1": 339, "symmetry": "B3g", "area_percent_of_strongest": 3, "kinetic_energy_and_motion": "F 100%"}, {"frequency_cm-1": 343, "symmetry": "B2g", "area_percent_of_strongest": 1, "kinetic_energy_and_motion": "F 100%"}, {"frequency_cm-1": 389, "symmetry": "B3g", "area_percent_of_strongest": 10, "kinetic_energy_and_motion": "F 100%; stretches Al–F"}, {"frequency_cm-1": 419, "symmetry": "B1g", "area_percent_of_strongest": 2, "kinetic_energy_and_motion": "F 100%; stretches Al–F"}, {"frequency_cm-1": 420, "symmetry": "Ag", "area_percent_of_strongest": 14, "kinetic_energy_and_motion": "F 100%"}, {"frequency_cm-1": 538, "symmetry": "B2g", "area_percent_of_strongest": "<1", "kinetic_energy_and_motion": "F 100%"}, {"frequency_cm-1": 571, "symmetry": "B3g", "area_percent_of_strongest": 6, "kinetic_energy_and_motion": "F 100%; stretches Al–F"}, {"frequency_cm-1": 599, "symmetry": "Ag", "area_percent_of_strongest": 16, "kinetic_energy_and_motion": "F 100%; stretches Al–F"}], "optical_modes_by_where_symmetry_allows_them": {"Raman": "6Ag + 4B1g + 5B2g + 6B3g", "infrared": "13B1u + 11B2u + 10B3u", "neither Raman nor infrared": "8Au"}, "mean_electronic_permittivity": 2.51}, "structure": {"cell": {"a": 7.204, "b": 10.119, "c": 7.611}, "sites": [["Ag", "4a", 0, 0, 0], ["Ag", "4c", 0.25, 0.25, 0.25], ["Zn", "4d", 0.25, 0.25, 0.75], ["Al", "4b", 0, 0, 0.5], ["F", "4e", 0, 0.25, 0.8639], ["F", "8h", 0, 0.0868, 0.2893], ["F", "16j", 0.1801, 0.1105, 0.5718]], "relaxed_in": "r²SCAN", "starting_structure": "a calculated one from the Materials Cloud three-dimensional crystals database, as copied in the data set Massive Atomic Diversity"}, "ground_state": {"method": "r²SCAN", "program": "dft", "energy_above_hull_meV_per_atom": 1, "magnetic_order": "none"}, "notes_on_the_results": {"notes": ["In the vibration at 215 cm⁻¹, with the largest move of an atom taken as 0.1 Å, the first-order changes of length include −0.01 to +0.04 Å for Zn–F (2.00 to 2.02 Å long, and changing most at 2.00).", "For the three strongest lines, the sites with at least 15% of the kinetic energy are: F1 (81%) in the Ag line at 215 cm⁻¹; F1 (93%) in the B3g line at 150 cm⁻¹; F3 (97%) in the B2g line at 167 cm⁻¹. An element's sites are numbered in the structure's order.", "With a least direct gap of only 2.31 eV in r²SCAN, the Raman strengths are rough, and in our test a gap of 1.2 eV gave ZnO the wrong strongest line. They grow fast as a gap narrows, so any error in the gap shows in them, and a laser of 2.33 eV that is near the real gap, or above it, gives other strengths, by resonance.", "The lowest frequency is too near zero to tell whether the crystal would distort, since for such a vibration a real one under 29 cm⁻¹ can't be told from an imaginary one.", "An imaginary mode, B3u at 12i cm⁻¹, isn't Raman-active, and so isn't among the lines.", "Its harmonic spectrum, by frozen waves, has a mode of 25i cm⁻¹ at q = (1/2, 0, 1/2), so the crystal may distort at 0 K, and all of this is for the undistorted structure."]}, "run_times": {"this_property": ["r²SCAN DFPT Γ-point phonons, permittivity and Born charges with their ground state (22 atoms, 72 k-points, further k-points of its own for the field's response): 2.7 min on 16 vCPUs (AMD EPYC).", "r²SCAN DFPT Raman tensors and χ⁽²⁾ with their ground state (22 atoms, 4×4×4 k-mesh, further k-points of its own for the field's response): 4.0 min on 16 vCPUs (Intel Xeon).", "Together these used 1.8 vCPU-hours."]}}